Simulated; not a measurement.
{"formula": "Sc4GeCAs", "space_group": "I4mm", "property": "orbital make-up of the electronic states", "method": {"name": "r²SCAN, with Löwdin's projections of the states", "program": "our DFT code", "known_error": "In our tests on 61 crystals, our DFT code and VASP agreed within 0.05 eV on a centre and 1 point on a share nine times in ten, but another choice of orbitals often changes a share by 10 to 60% of itself, and typically moves a centre by 0.1 eV, or by 0.3 for an early metal's d and 0.7 for a metal's p."}, "notes": ["Our DFT code projects the states on free atoms' orbitals, made orthogonal by Löwdin's method, and our own script averages over energy, so counts and shares are approximate.", "A shell's centre is the mean energy of the middle 80% of its filled states, over all its element's atoms, and its marks are the means around their 10% and 90% points. Its count includes its share of the bonds, so a formally empty shell has one too.", "Energies are from the Fermi level, and states are counted down to −17 eV. A shell may have gaps between its marks, so its centre is a mean and needn't be a level. Weight in a distant band can pull a mark far out, and the centre too.", "Densities of states are of both spins, and are converged to about 5%, except beside narrow peaks and in dips. Those at the Fermi level are averaged over about 0.1 eV, so beside a steep edge they take in its tail.", "The rest of the states lies in shells that aren't named, such as most elements' outer s, or in no orbital, as between the atoms. Most metals' empty p shells aren't projected on, so their neighbours' counts and shares take in part of that weight.", "The d shell of Sc is wide enough to take in part of the neighbours' states, so its weight in the filled states and at the Fermi level can be too high."], "values": {"filled_shells": {"Sc 3d": {"electrons_per_atom": 1.8, "centre_eV": -2.8, "lower_mark_eV": null, "upper_mark_eV": -0.5}, "Ge 4s": {"electrons_per_atom": 1.5, "centre_eV": -8.8, "lower_mark_eV": -9.1, "upper_mark_eV": -7.5}, "Ge 4p": {"electrons_per_atom": 3.5, "centre_eV": -2.44, "lower_mark_eV": -4.2, "upper_mark_eV": -1.6}, "C 2p": {"electrons_per_atom": 3.4, "centre_eV": -3.23, "lower_mark_eV": -4.7, "upper_mark_eV": -2.0}, "As 4s": {"electrons_per_atom": 1.6, "centre_eV": -11.63, "lower_mark_eV": -12.0, "upper_mark_eV": -10.5}, "As 4p": {"electrons_per_atom": 4.1, "centre_eV": -3.63, "lower_mark_eV": -4.8, "upper_mark_eV": -2.4}}, "states_at_the_fermi_level_per_eV_per_atom": 0.64, "mean_states_per_eV_per_atom_in_ranges_from_the_fermi_level": {"−1.5 to 0 eV": 0.17, "−0.3 to 0 eV": 0.4, "0 to 0.3 eV": 0.84, "0 to 1.5 eV": 1.02}, "shares_at_the_fermi_level_percent": {"Sc 3d": 91, "Ge 4p": 1, "As 4p": 1, "C 2p": 1, "the rest": 5}, "states_at_the_fermi_level_per_eV_per_atom_of_its_element": {"Sc 3d": 1.02, "Ge 4s": 0.005, "Ge 4p": 0.064, "C 2p": 0.044, "As 4s": 0.008, "As 4p": 0.056}}, "structure": {"cell": {"a": 4.333, "c": 14.041}, "sites": [["Sc", "2a", 0, 0, 0], ["Sc", "2a", 0, 0, 0.3266], ["Sc", "4b", 0, 0.5, 0.162], ["Ge", "2a", 0, 0, 0.5233], ["C", "2a", 0, 0, 0.1663], ["As", "2a", 0, 0, 0.8045]], "relaxed_in": "r²SCAN", "starting_structure": "a calculated one from the Alexandria database"}, "ground_state": {"method": "r²SCAN", "program": "our DFT code", "energy_above_hull_meV_per_atom": 61, "magnetic_order": "none"}, "notes_on_the_results": {"notes": ["Part of Sc 3d lies far down, among the s bands, which pull its lower mark down to −7.5 eV, so that isn't given as a value.", "Within 1.5 eV of the Fermi level the density of states, per eV and atom and averaged over about 0.1 eV, is highest (1.77) at +1.30 eV. Within 1.5 eV of the Fermi level it is lowest (0.044) at −0.60 eV."]}, "run_times": {"this_property": ["Our DFT code, r²SCAN single point with density of states (7 atoms, 9×9×9 k-mesh, 16×16×16 k-mesh for the density of states): 26 s on 16 vCPUs (AMD EPYC)."]}}